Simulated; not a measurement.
{"formula": "LiSbP2O7", "space_group": "P2_1", "property": "Mössbauer parameters", "of": {"nucleus": "121Sb"}, "method": {"name": "r²SCAN", "program": "dft", "known_error": "In our tests its isomer shifts missed 16 measured ones by 0.5 mm/s on average, and its quadrupole couplings missed 83 measured ones of various elements, three of them Sb's, by 10% in the median."}, "notes": ["The parameters are for atoms at rest. Velocities are for the γ ray of 37.13 keV. The coupling is eQVzz, for the ground level's tabulated quadrupole moment Q of −543 mb (Stone, IAEA, INDC(NDS)-0833, 2021).", "The isomer shift is against InSb, from the density at the nucleus by a straight line that is fitted to the measured shifts of 16 sites. In our tests that line put InSb itself at +0.47 mm/s, and not at zero. How well it ranks similar crystals hasn't been tested.", "Spin–orbit coupling is left out, which can move the gradients at and beside Sb. In our tests it moved some heavy elements' by next to nothing, and Bi's in Bi₂Se₃ by over half.", "The remaining notes are on the crystal's structure and ground state.", "The gap in r²SCAN is typically 20 to 30% too narrow, by our tests."], "caution": "The crystal's structure or ground state is in some doubt; see the notes after the results.", "values": {"sites": {"Sb": {"isomer_shift_mm_per_s": -8.66, "quadrupole_coupling_mm_per_s": 11.88, "Vzz_1e21_V_per_m2": -27.1, "asymmetry": 0.18, "Vzz_axis": "at 44° to its shortest bond (to O)"}}}, "structure": {"cell": {"a": 4.81, "b": 8.889, "c": 7.531, "beta": 104.48}, "sites": [["Li", "2a", 0.2049, 0, 0.1537], ["Sb", "2a", 0.1926, 0.3475, 0.2213], ["P", "2a", 0.2253, 0.0328, 0.5811], ["P", "2a", 0.4177, 0.668, 0.0793], ["O", "2a", 0.0735, 0.522, 0.3839], ["O", "2a", 0.2246, 0.0729, 0.3894], ["O", "2a", 0.2291, 0.5222, 0.0457], ["O", "2a", 0.24, 0.8081, 0.065], ["O", "2a", 0.3884, 0.885, 0.6505], ["O", "2a", 0.3804, 0.1643, 0.0461], ["O", "2a", 0.3964, 0.1632, 0.7114]], "relaxed_in": "r²SCAN", "starting_structure": "a calculated one from the Materials Project"}, "ground_state": {"method": "r²SCAN", "program": "dft", "energy_above_hull_meV_per_atom": 37, "magnetic_order": "none"}, "notes_on_the_results": {"notes": ["By Löwdin's projections, Sb's valence shell holds 1.81 s and 1.59 p electrons, of which the p orbital along the axis of Vzz holds 0.65 electrons, and the two across it 0.47 each on average. These counts move charge from anions to cations, so they compare only between sites with like neighbours, and to about 0.03 electron. In our tests an imbalance of under 0.2 electron followed the gradient poorly. In a few test crystals an s electron was worth about −19 mm/s of shift, and a p electron +1.", "The remaining notes are on the crystal's structure and ground state.", "Another structure of this formula, one from the Materials Project in space group P2_1/c, lies 9 meV per atom below the crystal."]}, "run_times": {"this_property": ["r²SCAN single point with electric field gradients (22 atoms, 144 k-points): 17 s on 16 vCPUs (Intel Xeon).", "r²SCAN single point (22 atoms, 144 k-points): 29 s on 16 vCPUs (Intel Xeon).", "Together these used 12 vCPU-minutes."]}}